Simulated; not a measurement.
{"formula": "BaInP", "space_group": "Pnma", "property": "lattice thermal conductivity", "of": {"temperature_K": 300}, "method": {"name": "the phonons' Boltzmann equation with three-phonon, four-phonon and isotope scattering but none by electrons, and wave-like tunnelling between branches, on forces from r²SCAN+rVV10", "program": "The DFT code, phono3py 4.13 and FourPhonon 1.3, with our own scripts for the force constants", "known_error": "In our test of r²SCAN near 300 K on 44 crystals that are bonded in three dimensions, it lay typically 13% above single crystals' measured values and 50% above polycrystals', and one in ten was off by a factor of 2. None of those was a metal or a magnet, or held hydrogen."}, "notes": ["The crystal is taken as perfectly ordered, and any mixing of its elements on one kind of site, as in a solid solution, would usually lower the conductivity, and greatly if their masses differ widely.", "The conductivity is a mean over directions, for the perfect lattice as it is at 0 K, whether or not that survives to this temperature.", "The force constants were fitted to the forces in 118 randomly displaced supercells, without the long-range forces of Born charges, which need a gap.", "The strongest bonds set the cubic forces' share, which says little of a loosely held atom.", "The carriers' medians are weighted by the heat that each mode carries, and that of the free path needn't be the product of the other two. These medians follow whichever modes still carry the heat, so more scattering can raise them.", "Branches are counted from the lowest at each wavevector.", "The phonons' mesh has 637 wavevectors, and a listed mode's share of the heat is that of all its equivalent wavevectors together. The modes nearest Γ also stand for the longer waves that the mesh misses, so their shares, and those of the lowest frequencies, depend on the mesh.", "Tunnelling between branches is in the conductivity, and is left out of the shares of the heat and of the medians.", "The heat capacity and the diffusivity too are the vibrations' alone.", "The supercells' electrons are smeared by 0.2 eV, which weakens any anomaly that comes from the Fermi surface.", "Wavevectors q are in the reciprocal axes of the conventional cell."], "caution": "Some of these results are doubtful; see the notes after them.", "values": {"conductivity_W_per_m_K": 3.3, "conductivity_by_axis_W_per_m_K": {"a": 2.9, "b": 4.0, "c": 3.1}, "isotopically_pure_conductivity_W_per_m_K": 3.3, "conductivity_in_100_nm_grains_W_per_m_K": 2.0, "conductivity_by_axis_within_one_100_nm_grain_W_per_m_K": {"a": 1.7, "b": 2.5, "c": 1.9}, "frequency_below_which_heat_is_carried_in_100_nm_grains_cm-1": {"50%": 47, "90%": 107}, "percent_of_heat_by_the_lowest_three_branches_in_100_nm_grains": 63, "lattice_thermal_diffusivity_mm2_per_s": 2.5, "isochoric_heat_capacity_MJ_per_m3_K": 1.33, "heat_carriers": {"median_free_path_nm": 55, "median_speed_km_per_s": 2.1, "median_lifetime_ps": 24, "percent_of_heat_capacity_that_carries_half_the_heat": 0.97}, "frequency_below_which_heat_is_carried_cm-1": {"50%": 37, "90%": 93}, "percent_of_heat_by_frequency_cm-1": {"0 to 20": 16, "20 to 40": 37, "40 to 60": 27, "60 to 80": 7, "80 to 100": 4, "100 to 120": 6, "over 120": 3}, "percent_of_heat_by_branch": {"1": 26, "2": 21, "3": 29, "4": 4, "5": 4, "6": 1, "7 to 36": 16}, "modes_that_carry_the_most_heat": [{"branch": 3, "at": "q = (1/7, 0, 0)", "equivalent_wavevectors": 2, "frequency_cm-1": 23, "speed_km_per_s": 3.6, "lifetime_ps": 100, "percent_of_heat": 3.2}, {"branch": 3, "at": "q = (0, 1/13, 0)", "equivalent_wavevectors": 2, "frequency_cm-1": 20, "speed_km_per_s": 3.9, "lifetime_ps": 110, "percent_of_heat": 3.1}, {"branch": 3, "at": "q = (0, 0, 1/7)", "equivalent_wavevectors": 2, "frequency_cm-1": 20, "speed_km_per_s": 3.8, "lifetime_ps": 110, "percent_of_heat": 2.9}, {"branch": 3, "at": "q = (1/7, 0, 1/7)", "equivalent_wavevectors": 4, "frequency_cm-1": 30, "speed_km_per_s": 3.7, "lifetime_ps": 47, "percent_of_heat": 2.4}, {"branch": 1, "at": "q = (1/7, 1/13, 0)", "equivalent_wavevectors": 4, "frequency_cm-1": 17, "speed_km_per_s": 2.1, "lifetime_ps": 140, "percent_of_heat": 2.4}, {"branch": 3, "at": "q = (0, 1/13, 1/7)", "equivalent_wavevectors": 4, "frequency_cm-1": 29, "speed_km_per_s": 3.9, "lifetime_ps": 43, "percent_of_heat": 2.2}, {"branch": 3, "at": "q = (1/7, 1/13, 1/7)", "equivalent_wavevectors": 8, "frequency_cm-1": 37, "speed_km_per_s": 3.6, "lifetime_ps": 24, "percent_of_heat": 2.1}, {"branch": 1, "at": "q = (0, 1/13, 1/7)", "equivalent_wavevectors": 4, "frequency_cm-1": 15, "speed_km_per_s": 2.0, "lifetime_ps": 120, "percent_of_heat": 1.6}], "heat_capacity_weighted_anharmonic_linewidth_percent_of_frequency": 2.5, "cubic_forces_at_classical_thermal_displacements_percent_of_harmonic": 21, "four_phonon_percent_of_heat_carrying_phonons_scattering": 5, "tunnelling_percent_of_conductivity": 3}, "structure": {"cell": {"a": 7.649, "b": 5.006, "c": 9.375}, "sites": [["Ba", "4c", 0.1314, 0.25, 0.1604], ["In", "4c", 0.4916, 0.25, 0.9206], ["P", "4c", 0.1582, 0.25, 0.821]], "relaxed_in": "r²SCAN+rVV10", "starting_structure": "a calculated one from the Alexandria database"}, "ground_state": {"method": "r²SCAN+rVV10", "program": "dft", "energy_above_hull_meV_per_atom": 0, "magnetic_order": "none"}, "notes_on_the_results": {"notes": ["In r²SCAN+rVV10 the crystal has no gap, or one of under 0.1 eV. Heat that electrons carry, which is most of a good metal's, is left out, and so is their scattering of phonons. In our test, InAs, InSb and black phosphorus, whose calculated gaps are under 0.1 eV, came within 13% of their measured conductivities. Cu, TiC and θ-TaN came within 15% of the lattice's part in published calculations that have that scattering, but W was 4 times as high. Al was about 2 to 3.5 times as high as published even without it. TiN, HfN, TaC and NbC, which were checked for their high values, were 4 to 9 times as high as published lattice parts.", "The conductivity would be 6% higher without four-phonon scattering, and 1% lower in the relaxation-time approximation.", "Our own correction for the longest sound waves, which phono3py's mesh samples poorly, gives 13% of the conductivity.", "The grains' walls are taken to scatter every phonon. The conductivity in grains includes 0.10 W/(m K) of tunnelling, which was calculated again with the walls' scattering added to the modes' widths. The values by axis within one grain include tunnelling.", "By the fitted force constants, the lowest optical mode at Γ is 53 cm⁻¹, moving the atoms mostly along b, with 85% of its kinetic energy on In and 15% on Ba; and the lowest mode of the waves that double the cell, at q = (0, 0, 1/2), is 36 cm⁻¹, moving the atoms mostly along b, with 47% of its kinetic energy on Ba, 42% on In and 10% on P. Under 40 cm⁻¹ the fit can be off by tens of cm⁻¹, and can hide a weak instability. A mode can be low because its atoms are heavy, so these shares needn't show which atom is held most loosely.", "A separate calculation of its harmonic spectrum, by frozen waves, found no imaginary mode at its own wavevectors."]}, "run_times": {"this_property": ["Drawing of randomly displaced supercells: 1 s on 4 vCPUs (Intel Xeon).", "r²SCAN+rVV10 single point, 122 runs: from 13 s (36 atoms, 18 k-points) to 77 s (60 atoms, 40 k-points) on 16 vCPUs (AMD EPYC), summing to 58 min.", "phono3py and FourPhonon, phonon Boltzmann transport with three-phonon scattering and randomly sampled four-phonon processes, after a fit of force constants to given forces (12 atoms, 637 three-phonon q-points): 3.1 min on 16 vCPUs (Intel Xeon).", "Together these used 16 vCPU-hours."]}}